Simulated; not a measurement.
{"formula": "B4C", "space_group": "Cm", "property": "sound speeds, the Debye temperature, and rough estimates of the thermal conductivity", "method": {"name": "Christoffel's equation for sound, starting from the crystal as relaxed in vdW-DF-cx", "program": "VASP 6.6.1", "run_in": "vdW-DF-cx", "by_quantity": ["Debye temperature, longitudinal speed of sound, transverse speed of sound: vdW-DF-cx, from the elastic constants"], "in_general": "The elastic constants, from strained cells in the ground state's own method, give the speeds and the Debye temperature. Cahill's model gives the conductivity of a glass, and Slack's formula a rough one for the crystal, with no scattering calculated and the anharmonicity guessed from Poisson's ratio. In our test on 51 measured crystals, with r²SCAN's elastic constants, Slack's was typically off by a factor of 2.6, either way. The ground state's own program gives the stresses. Our own scripts fit the elastic constants to them, and apply the published formulas.", "caveats": ["Real boron carbide has mostly B₁₁C icosahedra and C–B–C chains, and is rhombohedral because the C takes different places in different icosahedra. In this ordered monoclinic model it always takes the same."]}, "values": {"longitudinal_sound_speed_of_a_polycrystal_in_km/s": 14.03, "shear_sound_speed_of_a_polycrystal_in_km/s": 8.78, "Debye_mean_of_the_sound_speeds_in_km/s": 9.63, "highest_sound_speed_in_any_direction_in_km/s": 14.96, "lowest_sound_speed_in_any_direction_in_km/s": 7.73, "acoustic_impedance_of_a_polycrystal_in_MRayl": 35.4, "Debye_temperature_from_the_elastic_constants_in_K": 1480, "least_lattice_thermal_conductivity_at_300_K_by_Cahill's_model_in_W/(m_K)": 1.87, "lattice_thermal_conductivity_at_300_K_by_Slack's_formula_in_W/(m_K)": 86.9}, "structure": {"cell": {"a": 8.781, "b": 5.606, "c": 5.052, "beta": 118.76}, "sites": [["B", "2a", 0, 0, 0], ["B", "2a", 0.1848, 0, 0.6582], ["B", "2a", 0.3829, 0, 0.6318], ["B", "2a", 0.6938, 0, 0.8084], ["B", "4b", 0.0244, 0.1627, 0.3249], ["B", "4b", 0.1323, 0.2572, 0.1186], ["B", "4b", 0.2507, 0.2547, 0.5147], ["B", "4b", 0.3565, 0.1612, 0.3037], ["C", "2a", 0.1964, 0, 0.9945], ["C", "2a", 0.5718, 0, 0.9232], ["C", "2a", 0.8184, 0, 0.7011]], "relaxed_in": "vdW-DF-cx", "starting_structure": "a calculated one from the Materials Project"}, "notes_on_the_results": {"notes": ["Sound, from the elastic constants by VASP's vdW-DF-cx: in a polycrystal 14.03 km/s lengthwise and 8.78 in shear, from a bulk modulus of 238 GPa, a shear modulus of 195 GPa and a density of 2.53 g/cm³. Its acoustic impedance is 35.4 MRayl.", "The three waves' speeds in km/s are 13.98, 8.54 and 8.49 along a; 14.53, 9.44 and 7.82 along b; 13.85, 9.64 and 8.08 along c. Over all directions they range from 7.73 to 14.96.", "Debye temperature: 1480 K, from a mean speed of 9.63 km/s, which is over the single crystal's directions and weights the slowest waves most.", "Cahill's model gives 1.87 W/(m K) at 300 K for the conductivity that its lattice would have as a glass, which is roughly the least that it could have.", "Slack's formula gives 87 W/(m K) at 300 K, for 15 atoms in the primitive cell and a Grüneisen parameter of 1.21, which is only guessed from Poisson's ratio, 0.18. No scattering of phonons was calculated."]}, "run_times": {"this_calculation": ["The learned potential PET-OMat, finite-difference Hessian to precondition DFT's relaxation, 9 runs (15 atoms): 10 to 14 s each on 4 vCPUs, summing to 1.9 min.", "VASP, vdW-DF-cx relaxation in a fixed cell for the elastic constants, 9 runs (15 atoms, 180 k-points): from 52 s (2 steps) to 2.2 min (3 steps) on 32 vCPUs, summing to 14 min.", "Together these used 7.6 vCPU-hours."]}}